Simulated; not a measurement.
{"formula": "Ba2CeNpS6", "space_group": "P2_1/c", "property": "relaxed structure and formation energy", "method": {"name": "r²SCAN+rVV10", "program": "dft", "known_error": "On compounds of Pa to Cm in our tests, with or without rVV10, it missed over 50 measured formation enthalpies by 0.07 to 0.08 eV per atom and 147 volumes by 2.2% on average."}, "notes": ["A learned potential took the relaxation's first steps, and DFT finished it. No distortion of lower symmetry was looked for, except any that an order of spins or orbitals brings, so the crystal may be unstable against one.", "The values with spin–orbit coupling rest on a further run, with no atom moved and the spins started along c. All the others leave it out. With Pa to Cm we haven't tested the coupling's effect on the formation energy against measurement, and it can differ much between functionals and between programs.", "The hull is built from a list of measured and predicted phases of these elements, in the same method. Most of those were relaxed by a learned potential and then loosely by DFT, which in a few left the potential's cell as it was.", "In our tests the cohesive energies of Th to Cm missed by up to 1 eV per atom.", "A label such as S1 counts that element's sites, in the structure's order.", "The formation energy is relative to bcc Ba, fcc Ce, α-Np and orthorhombic S₈.", "Our list of phases has no other structure of this formula, so none was compared.", "r²SCAN leaves the 4f electron of trivalent Ce at the Fermi level, which can make an insulator a metal. A partly filled 4f shell has several states in r²SCAN, and a calculation can end in one that is up to 0.1 eV per atom above the lowest.", "A partly filled 5f shell has several states in r²SCAN, and a calculation can end in one that is up to 0.1 eV per atom above the lowest, with another gap and another ranking of the magnetic orders.", "The moments on neptunium are the spins alone, without the orbital moment, which opposes the spin and is usually as large or larger. The real moments on neptunium, and their order, may be quite different, or they may vanish.", "Neptunium has no stable isotope, so this crystal is radioactive.", "With spin–orbit coupling a gap in r²SCAN+rVV10 is usually too narrow, so it needn't be nearer the real one than the gap without.", "r²SCAN+rVV10 can choose the wrong magnetic order, or give one to a crystal that really has none."], "caution": "Some of these results are doubtful; see the notes after them.", "structure": {"cell": {"a": 7.21, "b": 7.482, "c": 12.627, "beta": 124.82}, "sites": [["Ba", "4e", 0.2669, 0.0618, 0.75], ["Ce", "2a", 0, 0, 0], ["Np", "2d", 0.5, 0, 0.5], ["S", "4e", 0.1632, 0.0214, 0.2515], ["S", "4e", 0.2483, 0.7003, 0.0465], ["S", "4e", 0.3481, 0.2035, 0.0464]], "relaxed_in": "r²SCAN+rVV10", "before_relaxation": {"source": "a calculated one from the Alexandria database", "space_group": "P2_1/c", "cell": {"a": 7.266, "b": 7.527, "c": 12.694, "beta": 124.81}, "sites": [["Ba", "4e", 0.2665, 0.0592, 0.7499], ["Ce", "2a", 0, 0, 0], ["Np", "2d", 0.5, 0, 0.5], ["S", "4e", 0.1685, 0.0223, 0.2543], ["S", "4e", 0.2544, 0.7017, 0.0453], ["S", "4e", 0.346, 0.21, 0.0463]]}}, "values": {"formation_energy_eV_per_atom": -2.198, "energy_above_hull_meV_per_atom": 8, "cohesive_energy_eV_per_atom": 5.41, "band_gap_eV": 0.79, "gap_is_direct": true, "least_direct_gap_eV": 0.79, "density_g_per_cm3": 5.01, "volume_Å3_per_atom": 27.96, "magnetic_order": "ferromagnetic", "kind_of_order_is_decided_in_this_method": false, "net_moment_μB_per_formula_unit": 3.0, "formation_energy_with_spin_orbit_eV_per_atom": -2.198, "band_gap_with_spin_orbit_eV": 0.63, "dimensions_of_bonding": 3, "is_polar": false, "nearest_neighbours_Å": {"Np–S": 2.66, "Ce–S": 2.69, "Ba–S": 3.15}, "neighbours": {"Ba": "8 S at 3.15 to 3.61 Å [1 more S at 4.17 Å]", "Ce": "6 S (2 at 2.69, 2 at 2.70 and 2 at 2.72 Å) [CeS₆ octahedron]", "Np": "6 S (4 at 2.66 and 2 at 2.68 Å) [NpS₆ octahedron]", "S1": "1 Np at 2.66 Å, 1 Ce at 2.69 Å and 2 Ba at 3.15 and 3.21 Å", "S2": "1 Np at 2.66 Å, 1 Ce at 2.72 Å and 3 Ba (1 at 3.17, 1 at 3.43 and 1 at 3.61 Å)", "S3": "1 Np at 2.68 Å, 1 Ce at 2.70 Å and 3 Ba (1 at 3.18, 1 at 3.43 and 1 at 3.60 Å)"}, "lowest_mixture_of_other_formulas": [{"formula": "BaNpS3", "space_group": "Pnma", "share_of_atoms": 0.5, "formation_energy_eV_per_atom": -2.157, "structure_is_by_analogy": true}, {"formula": "BaCe2S5", "space_group": "P2_1/c", "share_of_atoms": 0.343, "formation_energy_eV_per_atom": -2.202, "structure_is_by_analogy": true}, {"formula": "Ba4CeS6", "space_group": "R-3c", "share_of_atoms": 0.157, "formation_energy_eV_per_atom": -2.365, "structure_is_by_analogy": true}], "energy_above_that_mixture_meV_per_atom": 8}, "notes_on_the_results": {"notes": ["Through its 8 S, Ba shares faces with 1 Ce and 1 Np, edges with 4 Ba, 2 Ce and 2 Np, and corners with 6 Ba, 1 Ce and 1 Np. Through its 6 S, Ce shares faces with 2 Ba, edges with 4 Ba, and corners with 2 Ba and 6 Np. Through its 6 S, Np shares faces with 2 Ba, edges with 4 Ba, and corners with 2 Ba and 6 Ce.", "The relaxed crystal is itself among the listed phases, one from Alexandria.", "The magnetic order is undecided, since the lowest states are too close to rank with confidence. The spins lie 7.2 Å or more apart and hardly couple, so they would be paramagnetic at all but the lowest temperatures.", "The gap depends on the order: in r²SCAN+rVV10 and on the same k-points, another state, with opposed spins and no net moment, has a gap that is 0.09 eV wider.", "The band gap is direct, at the zone-boundary point k = (0.5, 0, −1). Both edges of the gap belong to the majority spin. r²SCAN puts the filled 5f levels of neptunium too high and the empty ones too low, so the real gap may be much wider than r²SCAN's. Here k is in the reciprocal axes of the conventional cell.", "Its Ce comes out tetravalent, with no moment, which is doubtful in a compound without N, O, F or Cl: in our tests Ce was trivalent in all 30 such compounds that had a gap and a measured structure, though most of their formulas ask for that. So the real crystal, if it exists, may have moments on Ce, and then a narrower gap or none, whatever the method's usual error."]}, "run_times": {"relaxation_and_ground_state": ["The learned potential PET-OMat, first guess at the structure, which DFT may not use (20 atoms): 8 s on 4 vCPUs (AMD EPYC).", "r²SCAN+rVV10 single point, 16 runs (spin-polarised): from 86 s (20 atoms, 24 k-points) to 21 min (40 atoms, 40 k-points) on 16 vCPUs, summing to 2.0 h.", "r²SCAN+rVV10 single point (20 atoms, 24 k-points, light settings): 2.3 min on 4 vCPUs (Intel Xeon).", "r²SCAN+rVV10 relaxation (20 atoms, 36 k-points, spin-polarised, 6 steps): 6.0 min on 16 vCPUs (Intel Xeon).", "r²SCAN+rVV10 single point with band energies, 3 runs (20 atoms, spin-polarised): from 2.3 min (24 k-points, bands at 18 k-points) to 5.2 min (80 k-points, bands at 93 k-points) on 16 vCPUs, summing to 12 min.", "r²SCAN+rVV10+SOC single point with band energies, 2 runs (20 atoms, 24 k-points): 10 min (bands at 18 k-points) and 28 min (with a search for the band edges over many further k-points) on 16 vCPUs (Intel Xeon).", "Together these used 47 vCPU-hours."]}}